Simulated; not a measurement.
{"formula": "Zn2SiO4", "space_group": "I-42d", "property": "Seebeck coefficient against doping and temperature", "of": {"carriers": "electrons"}, "method": {"name": "Boltzmann equation at a constant relaxation time, on HSE06's bands with spin–orbit coupling, as our own script fitted them to its levels and r²SCAN's", "program": "The DFT code and BoltzTraP2 26.3.1"}, "notes": ["BoltzTraP2 interpolated the bands from 185 k-points that symmetry leaves distinct, and misses further points near the edges by about 2 meV.", "Each mass is that of one parabolic band with as many electrons and the same conductivity or Seebeck coefficient.", "The values without an axis are for grains of all orientations side by side.", "While one sign of carrier conducts, the coefficient depends on how the relaxation time changes with energy, and not on its length. The second set of values has scattering in proportion to the density of states, which in doped crystals missed measurements by more, nearly always falling short, and sometimes had the wrong sign.", "The highest power factor is sought among the dopings of 10¹⁷ to 10²¹ per cm³ that give the coefficient the carriers' own sign, and leave the Fermi level within 0.5 eV of the gap.", "Doping only moves the Fermi level in the static crystal's bands, which is crude at 10²¹ per cm³. Phonon drag and polarons are left out, and whether the crystal can be so doped or so heated isn't calculated.", "The remaining notes are on the crystal's structure and ground state.", "The measured crystal that matches it was made under high pressure, and may be only metastable at normal pressure.", "A real form can lie above another if it is made at high pressure or temperature. DFT can also misrank two forms, as r²SCAN puts rutile above anatase, and hcp Co above bcc.", "The gap in r²SCAN is typically 20 to 30% too narrow, by our tests."], "caution": "Some of these results are doubtful; see the notes after them.", "structure": {"cell": {"a": 7.013, "c": 6.441}, "sites": [["Zn", "8d", 0.3438, 0.25, 0.125], ["Si", "4a", 0, 0, 0], ["O", "16e", 0.0151, 0.693, 0.3921]], "relaxed_in": "r²SCAN", "starting_structure": "a measured one from the Crystallography Open Database"}, "values": {"net_doping_per_cm3": [1e+18, 1e+19, 1e+20, 1e+21], "seebeck_coefficient_microvolt_per_K": {"300 K": [-364, -178, -51, null], "600 K": [-454, -260, -97, null], "900 K": [-508, -312, -135, null]}, "seebeck_coefficient_with_scattering_by_density_of_states_microvolt_per_K": {"300 K": [-314, -137, -32, null], "600 K": [-406, -215, -65, null], "900 K": [-458, -264, -95, null]}, "seebeck_coefficient_by_axis_microvolt_per_K": {"a": {"300 K": [-364, -178, -51, null], "600 K": [-454, -260, -97, null], "900 K": [-508, -312, -135, null]}, "c": {"300 K": [-364, -178, -51, null], "600 K": [-454, -260, -97, null], "900 K": [-508, -312, -135, null]}}, "conductivity_over_relaxation_time_1e18_per_ohm_m_s": {"300 K": [0.076, 0.75, 7.2, null], "600 K": [0.074, 0.74, 7.1, null], "900 K": [0.072, 0.72, 6.9, null]}, "conductivity_over_relaxation_time_by_axis_1e18_per_ohm_m_s": {"a": {"300 K": [0.078, 0.77, 7.3, null], "600 K": [0.076, 0.75, 7.2, null], "900 K": [0.074, 0.73, 7.1, null]}, "c": {"300 K": [0.072, 0.72, 6.8, null], "600 K": [0.071, 0.7, 6.8, null], "900 K": [0.069, 0.69, 6.6, null]}}, "fermi_level_above_the_conduction_band_bottom_eV": {"300 K": [-0.04, 0.03, 0.21, null], "600 K": [-0.14, -0.01, 0.19, null], "900 K": [-0.26, -0.08, 0.18, null]}, "conductivity_mass_in_electron_masses": {"300 K": [0.37, 0.37, 0.39, null], "600 K": [0.38, 0.38, 0.4, null], "900 K": [0.39, 0.39, 0.41, null]}, "seebeck_mass_in_electron_masses": {"300 K": [0.36, 0.37, 0.37, null], "600 K": [0.37, 0.37, 0.38, null], "900 K": [0.37, 0.37, 0.38, null]}, "highest_power_factor_over_relaxation_time_1e10_W_per_m_K2_s": {"300 K": 2.5, "600 K": 7.0, "900 K": 13}, "doping_at_that_power_factor_per_cm3": {"300 K": 2e+19, "600 K": 6e+19, "900 K": 1e+20}, "seebeck_coefficient_at_that_power_factor_microvolt_per_K": {"300 K": -130, "600 K": -132, "900 K": -135}, "gap_of_these_bands_eV": 4.73}, "ground_state": {"method": "r²SCAN", "program": "dft", "energy_above_hull_meV_per_atom": 16, "magnetic_order": "none"}, "notes_on_the_results": {"notes": ["The bands are r²SCAN's, corrected by a fit to HSE06's own levels at 38 k-points. Near the edges the fit misses a point that is left out of it by about 4 meV, on average.", "The bands have a gap of 4.73 eV, against a gap of 3.40 eV in r²SCAN with spin–orbit coupling.", "Within 0.3 eV of their bottom, the conduction bands have minima at Γ (one valley). Near the valence band's top the fit misses one of HSE06's own levels by 30 meV.", "A null Seebeck coefficient at one doping is where the Fermi level would lie over 0.5 eV beyond the gap, which wasn't calculated.", "The remaining notes are on the crystal's structure and ground state.", "The crystal lies 16 meV per atom above another structure of this formula, a measured one (COD 9007627) in space group R-3."], "on_the_method": {"known_error": "In our only tests with gaps over 1 eV in r²SCAN, on three oxides and TiCoSb, whose gaps reach 2.2 eV, it fell short of all 14 measured coefficients, typically by a third."}}, "run_times": {"this_property": ["r²SCAN+SOC single point with band energies, 5 runs (14 atoms, 4×4×4 k-mesh): from 9 s (bands at 19 k-points) to 28 s (bands at 79 k-points) on 16 vCPUs, summing to 83 s.", "r²SCAN+SOC single point with band energies (14 atoms, 4×4×4 k-mesh, bands at 6 k-points): 23 s on 4 vCPUs (AMD EPYC).", "Gaussian-process model of a hybrid's correction to the bands, 3 runs: 1 to 2 s each on 4 vCPUs (AMD EPYC), summing to 5 s.", "HSE06+SOC single point with band energies, 2 runs (14 atoms, 3×3×3 k-mesh, light settings): 86 s (bands at 14 k-points) and 2.0 min (bands at 18 k-points) on 16 vCPUs (AMD EPYC).", "BoltzTraP2, band interpolation and Boltzmann transport (14 atoms, 20 bands, 185 irreducible k-points): 7 s on 4 vCPUs (AMD EPYC).", "BoltzTraP2, band interpolation and search for valleys (14 atoms, 20 bands, 185 irreducible k-points): 3 s on 4 vCPUs (AMD EPYC).", "Together these used 80 vCPU-minutes."]}}